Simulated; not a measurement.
{"title": "First ligand exchange, on hydroxylated monoclinic ZrO₂(-111), with 2.3 terminal OH, 2.3 bridging OH and 2.3 H₂O per nm²: Hf(NEtMe)₄ binds at O–H and loses NEtMe as HNEtMe", "sort": "first ligand exchange", "process": "Steps of this sort occur in a precursor's half-cycle of atomic layer deposition. These molecules and this surface are one of many combinations that were calculated for comparison, and need not be a working process.", "equation": "O–H* + Hf(NEtMe)₄ → O–Hf(NEtMe)₃* + HNEtMe", "notation": "A star marks what is bound to the surface. NEtMe is ethylmethylamido.", "surface": "hydroxylated monoclinic ZrO₂(-111), with 2.3 terminal OH, 2.3 bridging OH and 2.3 H₂O per nm²", "molecules": ["Hf(NEtMe)₄, tetrakis(ethylmethylamido)hafnium (TEMAH)", "HNEtMe, ethylmethylamine"], "series": [{"series": "on several surfaces: Hf(NEtMe)₄ binds at X–H and loses NEtMe as HNEtMe", "what_changes": "the surface", "here": "hydroxylated monoclinic ZrO₂(-111), with 2.3 terminal OH, 2.3 bridging OH and 2.3 H₂O per nm²"}, {"series": "on hydroxylated monoclinic ZrO₂(-111), with 2.3 terminal OH, 2.3 bridging OH and 2.3 H₂O per nm²: HfL₄ binds at O–H and loses L as HL", "what_changes": "the ligand L", "here": "NEtMe"}], "method": {"slab": "The slab was cut from the bulk crystal, with 3 trilayers, of which the lowest is held. Water was partly split on it, at places that were sought with the learned potential PET-MAD and ranked in r²SCAN+rVV10. Its back has the same ending, which is held too. The cell has r²SCAN+rVV10's own lattice constants. For this record DFT relaxed all but the 54 held atoms of the slab's 144 (Zr₃₆H₂₄O₈₄), in a periodic cell of 11.97 by 12.18 Å at 114° (1.33 nm²) that is 30 Å high.", "dft": "Plane-wave PAW DFT in our DFT code, with a cutoff of 540 eV (around which the plane waves fade out), the Γ point alone, Gaussian smearing of 0.01 eV and a dipole correction. Each gas is one molecule in a box, at the same cutoff. Structures were converged on r²SCAN+rVV10's own forces, to 0.03 eV/Å unless a doubt says otherwise, by our optimiser, in which a learned potential only chooses the next point. Each energy is then a single point with a search for lower electronic states, magnetic ones included. The values in HSE06-D3(BJ), rev-vdW-DF2, RPBE and ωB97M-V are such single points on r²SCAN+rVV10's structures, and not those methods' own minima or saddles. RPBE has no dispersion term, so can put a state that dispersion binds, as it does a large adsorbed molecule, far too high.", "search": "Paths were searched with the potential PET-MAD (PET-MAD-S 1.6, learned from r²SCAN without spin), with D3(BJ) added. From 30 choices of reacting atoms it relaxed 346 poses with the bonds half made, tried to climb from 36 of them to saddles, and drove the bonds from 20 other starts, and found 41 paths, repeats included. The choices were of these sorts: at an OH₂ bonded to one Zr, with that group's own hydrogen; at an OH bonded to one Zr, with that group's own hydrogen; at an OH bonded to two Zr, with that group's own hydrogen; at an OH₂ bonded to one Zr, with the proton of a neighbour, an OH bonded to one Zr; at an OH bonded to two Zr, with the proton of a neighbour, an OH bonded to one Zr; at an OH bonded to one Zr, with the proton of a neighbour, an OH₂ bonded to one Zr; at an OH bonded to one Zr, with the proton of a neighbour, an OH bonded to two Zr; at an OH bonded to one Zr, with that group's own hydrogen, from a start that also touches an OH₂ bonded to one Zr; and 4 more. A second learned potential made 192 further searches for saddles and relaxed 200 poses of the adsorbed gas. 6 of the lowest paths were then tried in DFT. The record gives one that runs downhill from the gas if there is one, and otherwise the lowest, preferring those without side reactions. Each saddle has a negative curvature in DFT, and was followed down on both sides. A lower path, or another reaction altogether, may exist. Any barrier between the gas and the path's start wasn't searched for in DFT.", "zero_point_terms": "They are harmonic, from the vibrations of 22 atoms at and around the reacting bonds, with all the others held. Each is for r²SCAN+rVV10's own states, and needn't suit a method whose value is between others. None is given for a value whose free molecule isn't wholly among those atoms.", "warnings": "The optimiser's points go through the program's interface for dynamics, which can warn of a trajectory's energy whenever the search jumps to an unrelated structure. A real change of electronic state at a given structure shows against its single point, and is then listed as a doubt."}, "known_errors": ["This sort of step missed our check against measurements. Against 4 measured apparent activation energies, of silanes with silica's OH and of water with Al–CH₃, with zero-point terms added, r²SCAN+rVV10 was off by 0.27 eV on average (31% of their mean size), and too low in 2. On the same structures the error was 0.26 eV (30%) in HSE06-D3(BJ), 0.28 eV (33%) in rev-vdW-DF2, 0.48 eV (56%) in RPBE. Of 5 differences over 0.3 eV between those cases, r²SCAN+rVV10 had the right sign in 3, and was off by 0.45 eV (55%) on average. One reference was measured in supercritical CO₂, and one is our slope through two measured rates. No barrier of a metal precursor, or on a nitride, was checked. As a rough test of energies, one molecule's ligand exchanges in r²SCAN+rVV10 released this share of a whole cycle's measured heat, which includes the film's condensation: 72% for Al₂O₃.", "In 97 random steps of this kind, searched with one potential, a second search with twice the tries found a path more than 0.1 eV lower, or one with no barrier, in 16, where barriers averaged 0.9 eV. Three slower ones hadn't ended, and neither search can find a mechanism that wasn't among its routes.", "On our structures, mostly of non-metals, VASP's single points repeated 133 of r²SCAN+rVV10's barriers to 0.008 eV on average (1% of their mean size), and 159 reaction energies to 0.012 eV (1%). A finer k-mesh moved such values by under 0.01 eV on average (under 1%), and by 0.17 eV at most.", "Energies are electronic ones, extrapolated to no smearing, with no zero-point, thermal or entropy terms and no spin–orbit coupling. They hold for this slab and coverage, and the slab's size wasn't varied for this case."], "doubts": ["Some of these results are doubtful; see the notes after them."], "reacting_bonds": {"site_and_mechanism": "at an OH₂ bonded to one Zr, with that group's own hydrogen, from a start that also touches an O atom bonded to three Zr (as the search began, since a pair that it drew together doesn't meet on the path)", "bonds_to_form": ["H139–N148", "Hf145–O133"], "bonds_to_break": ["O133–H139"], "pairs_that_the_search_drew_together": ["Hf145–O106"], "bonds_free_to_break_or_stay": ["Hf145–N148"]}, "outcome": "One saddle was found on the path. The path's largest rise is from the path's end to the products apart.", "values": [{"quantity": "barrier, for a later part of the step", "definition": "The energy of the saddle less that of the path's start.", "eV": {"r²SCAN+rVV10": 0.18, "HSE06-D3(BJ)": 0.18, "rev-vdW-DF2": 0.16, "RPBE": 0.11, "ωB97M-V": 0.16}, "agreement": "The slab's 4 methods with dispersion span 0.02 eV, or 11% of r²SCAN+rVV10's value.", "zero_point_term_to_add_eV": {"r²SCAN+rVV10": -0.01}}, {"quantity": "saddle's energy from the gas, for a later part of the step", "definition": "The energy of the saddle less that of the reactants apart. It's negative where the saddle lies below the gas's level.", "eV": {"r²SCAN+rVV10": -1.59, "HSE06-D3(BJ)": -1.76, "rev-vdW-DF2": -1.24, "RPBE": 1.03, "ωB97M-V": -1.74}, "agreement": "The slab's 4 methods with dispersion agree on the sign, and span 0.52 eV, or 33% of r²SCAN+rVV10's value. RPBE, without dispersion, has the opposite sign to r²SCAN+rVV10."}, {"quantity": "reverse barrier, for a part of the step", "definition": "The energy of the saddle less that of the path's end.", "eV": {"r²SCAN+rVV10": 0.74, "HSE06-D3(BJ)": 0.66, "rev-vdW-DF2": 0.59, "RPBE": 0.21, "ωB97M-V": 0.81}, "agreement": "The slab's 4 methods with dispersion span 0.22 eV, or 30% of r²SCAN+rVV10's value.", "zero_point_term_to_add_eV": {"r²SCAN+rVV10": -0.06}}, {"quantity": "largest rise", "definition": "Each method's own largest rise from one state to a later one, between the reactants and the products, among the states that it calculated. In r²SCAN+rVV10 it's from the path's end to the products apart.", "eV": {"r²SCAN+rVV10": 0.57, "HSE06-D3(BJ)": 0.45, "rev-vdW-DF2": 0.39, "RPBE": 1.1, "ωB97M-V": 0.64}, "agreement": "The slab's 4 methods with dispersion span 0.25 eV, or 44% of r²SCAN+rVV10's value."}, {"quantity": "adsorption energy", "definition": "The energy of the adsorbed complex less that of the reactants apart. It's negative where the gas binds. The value includes a change of the surface's own, in which O135–H136 parted. Only places near the reacting sites were searched.", "eV": {"r²SCAN+rVV10": -1.48, "HSE06-D3(BJ)": -1.65, "rev-vdW-DF2": -1.14, "RPBE": 1.1, "ωB97M-V": -1.55}, "agreement": "The slab's 4 methods with dispersion agree on the sign, and span 0.51 eV, or 34% of r²SCAN+rVV10's value. RPBE, without dispersion, has the opposite sign to r²SCAN+rVV10."}, {"quantity": "reaction energy", "definition": "The energy of the products apart less that of the reactants apart. It's negative where the step releases energy. The surface after was relaxed from this path's end, and may not be in its lowest form.", "eV": {"r²SCAN+rVV10": -1.76, "HSE06-D3(BJ)": -1.97, "rev-vdW-DF2": -1.44, "RPBE": -0.31, "ωB97M-V": -1.91}, "agreement": "The slab's 4 methods with dispersion agree on the sign, and span 0.53 eV, or 30% of r²SCAN+rVV10's value. RPBE, without dispersion, has the same sign as r²SCAN+rVV10."}, {"quantity": "reaction energy to the lowest product found", "definition": "The same equation's energy, to the lowest product of a separate search over sites and conformers, which a learned potential proposed and DFT relaxed. No path to that product was calculated. This case's series take this value. Its route or site, before it relaxed: with the Hf set on two O of the face's, in a search over the places beside its anchor. In it O135 is bonded to H141, Hf145 and Zr114; Hf145 is bonded to N172, O130, N160, O135, N184 and O109. It's the lower of the two in r²SCAN+rVV10, but in RPBE the product of the plain reaction energy lies lower.", "eV": {"r²SCAN+rVV10": -2.63, "HSE06-D3(BJ)": -2.81, "rev-vdW-DF2": -2.09, "RPBE": 0.08, "ωB97M-V": -2.89}, "agreement": "The slab's 4 methods with dispersion agree on the sign, and span 0.80 eV, or 30% of r²SCAN+rVV10's value. RPBE, without dispersion, has the opposite sign to r²SCAN+rVV10."}, {"quantity": "reaction energy before anything leaves", "definition": "The energy of the path's end less that of the reactants apart.", "eV": {"r²SCAN+rVV10": -2.33, "HSE06-D3(BJ)": -2.42, "rev-vdW-DF2": -1.83, "RPBE": 0.82, "ωB97M-V": -2.55}, "agreement": "The slab's 4 methods with dispersion agree on the sign, and span 0.72 eV, or 31% of r²SCAN+rVV10's value. RPBE, without dispersion, has the opposite sign to r²SCAN+rVV10."}, {"quantity": "desorption energy of what leaves", "definition": "The energy of the products apart less that of the path's end. It includes the surface's relaxation afterwards, and no barrier to it was searched for.", "eV": {"r²SCAN+rVV10": 0.57, "HSE06-D3(BJ)": 0.45, "rev-vdW-DF2": 0.39, "RPBE": -1.13, "ωB97M-V": 0.64}, "agreement": "The slab's 4 methods with dispersion agree on the sign, and span 0.25 eV, or 44% of r²SCAN+rVV10's value. RPBE, without dispersion, has the opposite sign to r²SCAN+rVV10."}], "notes": ["No rate is given, since the barrier or the vibrations that were calculated don't support one."], "states": {"about": "All of these are r²SCAN+rVV10's, unless a key names another method. An atom's number is its place in the cell, and a bonded neighbour is any atom within about 1.3 times the sum of the covalent radii, which at a saddle can be a mere contact. Energies count from the surface before the step, with any arriving gas far away. An imaginary wavenumber is from DFT's curvature along a direction that the optimiser's model gave, so its size is a lower limit. Stiff vibrations are the harmonic ones above 1300 cm⁻¹, of the atoms around the reacting bonds alone. A slab's gap and edges are those of the whole thin slab at its k-points, surface states and underside included, so they aren't the material's own. Where a molecule has no bound empty level, its LUMO is a state of its box. The dipole is the whole cell's, and is positive where its positive end is on top.", "in_order": [{"state": "the surface before the step", "is": "a minimum", "lengths_Å": {"O133–H139": 0.97}, "stiff_vibrations_per_cm": [1411, 1668, 2940, 2952, 3749], "bonded_neighbours_Å": {"O106": "Zr101 2.03, Zr112 2.14, Zr104 2.17", "O133": "H139 0.97, H137 1.01, Zr112 2.32", "H139": "O133 0.97"}, "bader_charges_e": {"O106": -1.32, "O133": -1.24, "H139": 0.6}, "gap_eV": {"r²SCAN+rVV10": 4.49, "HSE06-D3(BJ)": 5.59}, "band_edges_from_the_vacuum_eV": {"r²SCAN+rVV10": {"highest_filled": -6.65, "lowest_empty": -2.16}, "HSE06-D3(BJ)": {"highest_filled": -7.36, "lowest_empty": -1.77}}, "dipole_e_Å": 0.0}, {"state": "the arriving gas", "is": "a molecule of HfC₁₂H₃₂N₄", "lengths_Å": {"Hf145–N148": 2.04}, "bonded_neighbours_Å": {"Hf145": "N160 2.03, N148 2.04, N184 2.05, N172 2.05", "N148": "C149 1.45, C147 1.45, Hf145 2.04"}, "bader_charges_e": {"Hf145": 2.41, "N148": -1.27}, "homo_lumo_gap_eV": {"r²SCAN+rVV10": 4.32, "HSE06-D3(BJ)": 4.78}}, {"state": "the adsorbed complex", "is": "a minimum off the path, the lowest that was found with the gas whole, which may lie at another site", "energy_eV": -1.48, "lengths_Å": {"Hf145–N148": 2.06, "Hf145–O135": 2.28, "H153–Zr116": 2.43}, "bonded_neighbours_Å": {"Zr116": "O92 2.01, O109 2.07, O95 2.14, O119 2.17, O122 2.19, O124 2.20", "O135": "H141 0.97, Zr114 2.22, Hf145 2.28", "Hf145": "N148 2.06, N184 2.07, N160 2.09, N172 2.12, O135 2.28", "N148": "C147 1.43, C149 1.45, Hf145 2.06", "H153": "C147 1.13"}, "bader_charges_e": {"Zr116": 2.66, "O135": -1.29, "Hf145": 2.49, "N148": -1.24, "H153": -0.12, "sum over the atoms from the gas": 0.03}, "gap_eV": {"r²SCAN+rVV10": 2.04, "HSE06-D3(BJ)": 2.97}, "dipole_e_Å": -0.17, "other_bonds_since_the_reactants": "O130–H136 and O135–Hf145 formed, and O135–H136 parted"}, {"state": "the path's start", "is": "a minimum", "energy_eV": -1.77, "lengths_Å": {"H139–N148": 1.06, "Hf145–O133": 4.13, "O133–H139": 1.64, "Hf145–O106": 4.86, "Hf145–N148": 2.3}, "bonded_neighbours_Å": {"O106": "Zr101 2.06, Zr112 2.12, Zr104 2.17", "O133": "H137 0.96, Zr112 2.10", "H139": "N148 1.06", "Hf145": "N184 2.07, N172 2.07, N160 2.07, N148 2.30, O132 2.18", "N148": "H139 1.06, C149 1.48, C147 1.50, Hf145 2.30"}, "bader_charges_e": {"O106": -1.32, "O133": -1.25, "H139": 0.49, "Hf145": 2.5, "N148": -1.19, "sum over the atoms from the gas": 0.3}, "gap_eV": {"r²SCAN+rVV10": 3.03, "HSE06-D3(BJ)": 3.99}, "dipole_e_Å": 0.5, "other_bonds_since_the_reactants": "O132–Hf145 formed"}, {"state": "the saddle", "is": "a saddle", "energy_eV": -1.59, "lengths_Å": {"H139–N148": 1.04, "Hf145–O133": 3.21, "O133–H139": 1.67, "Hf145–O106": 4.53, "Hf145–N148": 2.32}, "angles_deg": {"O133–H139–N148": 149, "Hf145–N148–H139": 95, "H139–O133–Hf145": 55, "N148–Hf145–O133": 54}, "imaginary_wavenumber_per_cm": 33, "bonded_neighbours_Å": {"O106": "Zr101 2.05, Zr112 2.11, Zr104 2.17", "O133": "H137 0.96, Zr112 2.11", "H139": "N148 1.04", "Hf145": "N184 2.08, N160 2.08, N172 2.10, N148 2.32, O132 2.18", "N148": "H139 1.04, C149 1.48, C147 1.48, Hf145 2.32"}, "bader_charges_e": {"O106": -1.32, "O133": -1.27, "H139": 0.49, "Hf145": 2.51, "N148": -1.19}, "gap_eV": {"r²SCAN+rVV10": 2.92, "HSE06-D3(BJ)": 3.87}, "dipole_e_Å": 0.41, "other_bonds_since_the_reactants": "O132–Hf145 formed"}, {"state": "the path's end", "is": "a minimum", "energy_eV": -2.33, "lengths_Å": {"H139–N148": 1.02, "Hf145–O133": 2.17, "O133–H139": 2.32, "Hf145–O106": 3.94, "Hf145–N148": 2.46}, "bonded_neighbours_Å": {"O106": "Zr101 2.06, Zr112 2.12, Zr104 2.17", "O133": "H137 0.97, Hf145 2.17, Zr112 2.20", "H139": "N148 1.02", "Hf145": "N172 2.10, N160 2.10, N184 2.13, N148 2.46, O133 2.17, O132 2.32, C173 2.84", "N148": "H139 1.02, C149 1.48, C147 1.49, Hf145 2.46"}, "bader_charges_e": {"O106": -1.33, "O133": -1.3, "H139": 0.41, "Hf145": 2.55, "N148": -1.09}, "gap_eV": {"r²SCAN+rVV10": 2.45, "HSE06-D3(BJ)": 3.37}, "dipole_e_Å": 0.06, "other_bonds_since_the_reactants": "O132–Hf145 formed"}, {"state": "the surface after the step", "is": "a minimum", "lengths_Å": {"Hf145–O133": 2.08, "Hf145–O106": 4.04}, "stiff_vibrations_per_cm": [1408, 2911, 3751], "bonded_neighbours_Å": {"O106": "Zr101 2.04, Zr112 2.14, Zr104 2.16", "O133": "H137 0.97, Hf145 2.08, Zr112 2.23", "Hf145": "N172 2.04, N160 2.06, N184 2.09, O133 2.08, O132 2.26"}, "bader_charges_e": {"O106": -1.32, "O133": -1.29, "Hf145": 2.53}, "gap_eV": {"r²SCAN+rVV10": 2.38, "HSE06-D3(BJ)": 3.32}, "band_edges_from_the_vacuum_eV": {"r²SCAN+rVV10": {"highest_filled": -4.5, "lowest_empty": -2.12}, "HSE06-D3(BJ)": {"highest_filled": -5.09, "lowest_empty": -1.77}}, "dipole_e_Å": 0.03, "other_bonds_since_the_reactants": "O132–Hf145 formed"}, {"state": "the leaving gas", "is": "a molecule of C₃H₉N", "lengths_Å": {"H139–N148": 1.01}, "bonded_neighbours_Å": {"H139": "N148 1.01", "N148": "H139 1.01, C149 1.45, C147 1.45"}, "bader_charges_e": {"H139": 0.33, "N148": -1.03}, "homo_lumo_gap_eV": {"r²SCAN+rVV10": 5.15, "HSE06-D3(BJ)": 5.6}}]}, "structures": {"about": "Positions in Å of the reacting groups and the atoms that hold them, with the vacuum along +z. The slab is periodic in its plane, so two bonded atoms may be printed a cell apart. The minima and saddles are r²SCAN+rVV10's.", "the path's start": "Zr101 7.82 5.47 14.60; Zr104 7.63 2.05 14.88; O106 6.54 3.92 15.04; Zr112 4.51 3.35 15.19; O132 7.72 2.04 17.07; O133 4.35 3.37 17.28; H137 3.77 2.63 17.49; H139 5.50 3.34 18.45; Hf145 7.56 1.63 19.21; C146 5.95 5.96 19.10; C147 6.85 4.74 19.00; N148 6.16 3.45 19.27; C149 5.28 3.56 20.46; H150 6.52 6.84 18.79; H151 5.10 5.86 18.42; H152 5.58 6.13 20.11; H153 7.69 4.84 19.70; H154 7.26 4.68 17.99; H155 4.97 2.58 20.80; H156 5.83 4.03 21.28; H157 4.40 4.16 20.23; C158 5.69 0.58 22.80; C159 7.05 0.39 22.13; N160 7.47 1.49 21.28; C161 8.01 2.58 22.07; H162 4.89 0.61 22.06; H163 5.66 1.51 23.37; H164 5.48 -0.24 23.49; H165 7.81 0.22 22.91; H166 7.03 -0.53 21.53; H167 7.28 3.02 22.75; H168 8.38 3.38 21.42; H169 8.86 2.24 22.68; C170 4.53 0.27 18.90; C171 5.57 -0.79 19.21; N172 6.93 -0.32 18.95; C173 7.87 -1.43 18.97; H174 4.69 0.69 17.90; H175 4.58 1.11 19.60; H176 3.52 -0.13 18.95; H177 5.46 -1.13 20.25; H178 5.37 -1.67 18.59; H179 8.86 -1.11 18.63; H180 7.55 -2.23 18.28; H181 7.97 -1.88 19.97; C182 10.50 0.24 20.67; C183 10.65 1.64 20.12; N184 9.58 2.08 19.22; C185 9.99 3.35 18.62; H186 11.31 0.03 21.36; H187 10.55 -0.50 19.86; H188 9.56 0.12 21.20; H189 11.61 1.71 19.57; H190 10.74 2.36 20.95; H191 10.93 3.23 18.05; H192 10.19 4.12 19.38; H193 9.23 3.75 17.95", "the saddle": "Zr101 7.81 5.47 14.59; Zr104 7.64 2.05 14.84; O106 6.54 3.91 14.99; Zr112 4.53 3.33 15.16; O132 7.68 2.09 17.00; O133 4.77 3.14 17.25; H137 4.07 2.55 17.55; H139 5.59 4.10 18.35; Hf145 7.18 2.15 19.12; C146 5.93 6.71 19.24; C147 6.82 5.48 19.29; N148 6.08 4.19 19.26; C149 4.99 4.15 20.26; H150 6.54 7.59 19.02; H151 5.19 6.61 18.45; H152 5.41 6.89 20.19; H153 7.46 5.50 20.18; H154 7.47 5.48 18.41; H155 4.50 3.18 20.22; H156 5.40 4.28 21.26; H157 4.25 4.92 20.06; C158 5.26 1.13 22.66; C159 6.64 0.91 22.04; N160 7.09 2.00 21.19; C161 7.66 3.06 22.00; H162 4.50 1.17 21.88; H163 5.22 2.06 23.23; H164 5.01 0.31 23.34; H165 7.37 0.77 22.86; H166 6.64 -0.01 21.47; H167 6.93 3.50 22.70; H168 8.04 3.87 21.38; H169 8.50 2.69 22.61; C170 4.03 0.28 19.00; C171 5.28 -0.53 19.27; N172 6.51 0.18 18.95; C173 7.65 -0.73 19.01; H174 3.94 0.53 17.94; H175 4.03 1.22 19.56; H176 3.14 -0.27 19.30; H177 5.27 -0.87 20.32; H178 5.24 -1.45 18.67; H179 8.57 -0.23 18.68; H180 7.51 -1.59 18.33; H181 7.83 -1.13 20.02; C182 10.18 0.89 20.80; C183 10.28 2.27 20.17; N184 9.20 2.62 19.25; C185 9.65 3.73 18.42; H186 10.99 0.77 21.52; H187 10.28 0.11 20.04; H188 9.23 0.76 21.32; H189 11.23 2.33 19.62; H190 10.36 3.04 20.96; H191 10.53 3.43 17.81; H192 9.98 4.59 19.01; H193 8.87 4.08 17.74", "the path's end": "Zr101 7.82 5.46 14.59; Zr104 7.65 2.01 14.86; O106 6.57 3.89 15.08; Zr112 4.53 3.32 15.10; O132 7.40 1.66 16.95; O133 4.84 3.04 17.26; H137 4.24 2.29 17.32; H139 5.67 5.15 17.78; Hf145 6.30 2.56 18.79; C146 6.08 7.44 19.30; C147 6.66 6.03 19.30; N148 5.76 4.97 18.78; C149 4.41 5.08 19.37; H150 6.87 8.16 19.51; H151 5.65 7.71 18.33; H152 5.30 7.57 20.06; H153 6.95 5.76 20.32; H154 7.56 6.01 18.69; H155 3.80 4.25 19.02; H156 4.49 5.04 20.45; H157 3.93 6.02 19.09; C158 3.86 2.60 22.31; C159 5.02 1.85 21.66; N160 5.90 2.67 20.84; C161 6.61 3.61 21.70; H162 3.24 3.10 21.55; H163 4.20 3.36 23.01; H164 3.22 1.91 22.86; H165 5.61 1.37 22.46; H166 4.62 1.05 21.04; H167 5.97 4.43 22.07; H168 7.45 4.05 21.18; H169 7.00 3.10 22.60; C170 2.82 1.07 18.90; C171 4.00 0.11 18.85; N172 5.31 0.72 18.82; C173 6.31 -0.23 19.29; H174 2.65 1.62 17.97; H175 2.94 1.79 19.72; H176 1.90 0.51 19.09; H177 3.92 -0.56 19.72; H178 3.86 -0.58 17.98; H179 7.32 0.19 19.22; H180 6.32 -1.15 18.69; H181 6.15 -0.51 20.34; C182 9.07 1.35 20.95; C183 9.36 2.60 20.15; N184 8.36 2.93 19.15; C185 8.93 3.84 18.20; H186 9.79 1.25 21.77; H187 9.15 0.45 20.33; H188 8.06 1.37 21.38; H189 10.34 2.47 19.65; H190 9.52 3.45 20.84; H191 9.74 3.37 17.60; H192 9.39 4.73 18.65; H193 8.18 4.21 17.48"}, "notes_on_the_results": {"doubts": ["At the path's start O133–H139 parted already. No saddle was located for that, and one may lie higher.", "By the adsorbed complex, O135–H136 parted too. The equation doesn't show that, and the energies include it.", "This path's product lies 0.9 eV above the lowest that was found in r²SCAN+rVV10, so the rise to it is this path's alone, and the step's may be far lower.", "The barrier counts from the path's start, in which a bond has already changed, and which lies 0.29 eV below the whole adsorbed gas."]}, "run_times": ["search for the step's paths with the learned potential PET-MAD and D3(BJ) (193 atoms): 19,508 s on 16 vCPUs (AMD EPYC).", "first guesses at the step's saddles with the learned potential PET-MAD and D3(BJ) (193 atoms): 1,174 s on 16 vCPUs (AMD EPYC).", "searches for saddles and their ends with a learned potential, and not DFT, 3 runs (193 atoms): 43 to 421 s each on one shared H100.", "turning groups about their bonds, with no energies: 6 s on 4 vCPUs (AMD EPYC).", "relaxations with a learned potential, and not DFT, 2 runs (180 to 193 atoms): 42 to 57 s each on one shared H100.", "checks of the proposed structures with the learned potential PET-MAD and D3(BJ), 2 runs (193 atoms): 220 to 985 s each on 8 vCPUs (AMD EPYC).", "r²SCAN+rVV10 relaxation in our DFT code, with the learned potential PET-MAD choosing the steps, 11 runs (144 to 193 atoms): 65 to 418 s each on 16 vCPUs (AMD EPYC, Intel Xeon).", "r²SCAN+rVV10 single point in our DFT code, with a search for lower electronic states, 14 runs (144 to 193 atoms): 116 to 257 s each on 16 vCPUs (AMD EPYC, Intel Xeon).", "r²SCAN+rVV10 relaxation of a molecule in our DFT code, with the learned potential PET-MAD choosing the steps (49 atoms): 60 s on 16 vCPUs (AMD EPYC).", "r²SCAN+rVV10 single point of a molecule in our DFT code, with a search for lower electronic states (49 atoms): 68 s on 16 vCPUs (AMD EPYC).", "r²SCAN+rVV10 search for saddles and their ends in our DFT code, with the learned potential PET-MAD choosing the steps (193 atoms): 8,155 s on 16 vCPUs (Intel Xeon).", "search for the lowest product with the learned potential PET-MAD and D3(BJ) (193 atoms): 1,506 s on 16 vCPUs (AMD EPYC).", "relaxations with the learned potential PET-MAD and D3(BJ) (180 atoms): 315 s on 16 vCPUs (AMD EPYC).", "r²SCAN+rVV10 relaxation of a molecule in our DFT code, with the learned potential PET-MAD choosing the steps, 2 runs (13 atoms): 34 to 37 s each on 8 vCPUs (AMD EPYC).", "r²SCAN+rVV10 single point of a molecule in our DFT code, with a search for lower electronic states, 2 runs (13 atoms): 31 to 42 s each on 8 vCPUs (AMD EPYC).", "rev-vdW-DF2 single point in our DFT code, with a search for lower electronic states, 3 runs (144 to 193 atoms): 120 to 263 s each on 16 vCPUs (Intel Xeon).", "RPBE single point in our DFT code, with a search for lower electronic states, 3 runs (144 to 193 atoms): 69 to 288 s each on 16 vCPUs (Intel Xeon).", "HSE06-D3(BJ) single point in our DFT code, with a search for lower electronic states, 3 runs (144 to 193 atoms): 19 to 29 s each on one H100.", "ωB97M-V single point in our DFT code, with a search for lower electronic states, 3 runs (144 to 193 atoms): 50 to 51 s each on one H100.", "rev-vdW-DF2 single point of a molecule in our DFT code, with a search for lower electronic states (49 atoms): 34 s on 16 vCPUs (AMD EPYC).", "RPBE single point of a molecule in our DFT code, with a search for lower electronic states (49 atoms): 22 s on 16 vCPUs (AMD EPYC).", "HSE06-D3(BJ) single point of a molecule in our DFT code, with a search for lower electronic states (49 atoms): 12 s on one H200.", "ωB97M-V single point of a molecule in our DFT code, with a search for lower electronic states (49 atoms): 25 s on one H200.", "rev-vdW-DF2 single point of a molecule in our DFT code, with a search for lower electronic states (13 atoms): 39 s on 8 vCPUs (AMD EPYC).", "RPBE single point of a molecule in our DFT code, with a search for lower electronic states (13 atoms): 20 s on 8 vCPUs (AMD EPYC).", "HSE06-D3(BJ) single point of a molecule in our DFT code, with a search for lower electronic states (13 atoms): 33 s on 8 vCPUs (AMD EPYC).", "ωB97M-V single point of a molecule in our DFT code, with a search for lower electronic states (13 atoms): 85 s on 8 vCPUs (AMD EPYC).", "rev-vdW-DF2 single points on 4 structures in our DFT code, with a search for lower electronic states (193 atoms): 242 s on 16 vCPUs (AMD EPYC).", "RPBE single points on 4 structures in our DFT code, with a search for lower electronic states (193 atoms): 284 s on 16 vCPUs (AMD EPYC).", "HSE06-D3(BJ) single points on 4 structures in our DFT code, with a search for lower electronic states (193 atoms): 85 s on one H100.", "ωB97M-V single points on 4 structures in our DFT code, with a search for lower electronic states (193 atoms): 201 s on one H100.", "r²SCAN+rVV10 force constants by finite differences in our DFT code, 7 runs (49 to 193 atoms): 882 to 4,125 s each on 16 vCPUs (AMD EPYC, Intel Xeon).", "r²SCAN+rVV10 force constants by finite differences in our DFT code (13 atoms): 264 s on 8 vCPUs (AMD EPYC)."]}